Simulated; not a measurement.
{"formula": "Mo2S3", "space_group": "P2_1/m", "property": "relaxed structure and ground state", "method": {"name": "r²SCAN+D4", "program": "dft", "in_general": "The crystal is relaxed with density functional theory in a plane-wave PAW code, using r²SCAN+D4, with spin. That is r²SCAN, a meta-GGA functional, with the D4 correction for dispersion forces. DFT starts from a learned potential's guess (PET-MAD or PET-OMat) where that lies near the starting structure, and from the starting structure too where the guess goes far. A few collinear magnetic orders are tried wherever a moment survives, and the relaxation keeps the starting symmetry unless such an order lowers it. All this is at 0 K, for perfectly ordered crystals, without zero-point energy, spin–orbit coupling or a Hubbard U. D4 adds an attraction between pairs of atoms, whose strength goes by their elements, their numbers of neighbours and their estimated charges, and a term for triples. For many elements the pairs' strength can change abruptly with the number of neighbours, which put steps of up to 40 meV per atom in the energies of their measured crystals as we scaled the cells. Such steps turned up with Be, Na, Mg, K, Ca, Cr, Mn, Fe, Co, Ni, Rb, Sr, Tc, Ru, Pd, In, Sn, Cs, Ba, Eu, Re, Os, Tl and Pb, though seldom with some of them. Smaller ones, of up to about 7 meV per atom, also turned up with some of the other elements, most often Mo and W.", "caveats": ["The ground state's runs didn't search the filling of the open d or f shell, so a state of lower energy, perhaps with a gap, may have been missed."]}, "values": {"volume_Å3_per_atom": 16.48, "density_g_per_cm3": 5.81, "formation_energy_eV_per_atom": -0.849, "band_gap_eV": 0.0, "magnetic_order": "ferromagnetic", "net_spin_moment_μB_per_formula_unit": 0.17, "largest_atomic_spin_moment_μB": 0.1}, "structure": {"cell": {"a": 6.106, "b": 3.196, "c": 8.65, "beta": 102.53}, "sites": [["Mo", "2e", 0.1076, 0.25, 0.1236], ["Mo", "2e", 0.3141, 0.25, 0.5113], ["S", "2e", 0.5046, 0.25, 0.3034], ["S", "2e", 0.7254, 0.25, 0.015], ["S", "2e", 0.9715, 0.25, 0.658]], "relaxed_in": "r²SCAN+D4", "starting_structure": "a measured one from the Crystallography Open Database", "before_relaxation": {"space_group": "P2_1/m", "cell": {"a": 6.092, "b": 3.208, "c": 8.634, "beta": 102.43}, "sites": [["Mo", "2e", 0.108, 0.25, 0.132], ["Mo", "2e", 0.31, 0.25, 0.509], ["S", "2e", 0.505, 0.25, 0.303], ["S", "2e", 0.729, 0.25, 0.016], ["S", "2e", 0.963, 0.25, 0.661]]}}, "measured": ["Measured at an unlisted temperature: a = 6.092 Å, b = 3.208 Å, c = 8.634 Å and β = 102.43° (Journal of Solid State Chemistry 2, 188, 1970; COD 1527605). The relaxed volume is the same. In the measured cell, the relaxed fractional coordinates put every atom within 0.08 Å of its measured place. One Mo atom's 2 nearest Mo in the measured crystal lie at a mean of 2.87 Å, and in the relaxed one the same atoms lie at a mean of 2.76 Å. Either the calculation or the measurement may be at fault, since published coordinates are often much less sure than the cell."], "notes_on_the_results": {"notes": ["Relaxed Mo₂S₃: space group P2_1/m, 10 atoms in the primitive cell, 16.48 Å³ per atom, 5.81 g/cm³", "Neighbours: Mo1 has 6 S at 2.32 to 2.60 Å and 4 Mo (2 at 2.76 and 2 at 3.20 Å) [MoS₆ octahedron, uneven bonds, angles 76 to 108°]. Mo2 has 6 S at 2.34 to 2.67 Å and 4 Mo (2 at 2.82 and 2 at 3.20 Å) [MoS₆ octahedron, uneven bonds, angles 77 to 106°]. S1 has 4 Mo (1 at 2.34, 2 at 2.36 and 1 at 2.58 Å). S2 has 3 Mo (1 at 2.32 and 2 at 2.36 Å). S3 has 5 Mo (2 at 2.58, 2 at 2.60 and 1 at 2.67 Å).", "Formation energy: −0.849 eV per atom, from bcc Mo (space group Im-3m) and orthorhombic S₈ (space group Fddd).", "Magnetism: undecided, since the lowest states are too close to rank with confidence. The results here are for one of them, which is ferromagnetic, with a net moment of 0.17 μB per formula unit (μ₀M = 0.024 T). The moments within atomic spheres, whose radii are about 0.4 of each atom's shortest bond and so grow with it, are Mo1 0.10 μB. DFT often gives a metal weak moments that the real one lacks, so these may not be real.", "This is the lowest state found from seven collinear starts. On the structure relaxed from parallel spins, rougher runs with fewer k-points give the states these energies in meV per magnetic atom: parallel, 0; no moments, +2.1. With each relaxed and with the full k-points, the best other state lies 3.1 meV per magnetic atom higher. The atoms that count as magnetic here are half of the Mo.", "Band gap (r²SCAN+D4): none, so it is a metal. The density of states at the Fermi level, averaged over about 0.1 eV, is 0.33 per eV per atom. Its spin polarisation is 31%, in favour of the majority spin."]}, "run_times": {"this_calculation": ["r²SCAN+D4 single point, 2 runs (10 atoms): 6 s (192 k-points, light settings) and 15 s (60 k-points, spin-polarised) on 4 vCPUs (AMD EPYC).", "r²SCAN+D4 single point, 11 runs: from 4 s (10 atoms, 192 k-points, spin-polarised, light settings) to 19 s (20 atoms, 108 k-points, spin-polarised, light settings) on 16 vCPUs (AMD EPYC), summing to 83 s.", "r²SCAN+D4 relaxation, 2 runs (10 atoms, 7 steps): 13 s (528 k-points) and 16 s (240 k-points, spin-polarised) on 16 vCPUs (AMD EPYC).", "r²SCAN+D4 single point with band energies (10 atoms, 528 k-points, bands at 362 k-points, spin-polarised): 16 s on 16 vCPUs (AMD EPYC).", "Together these used 36 vCPU-minutes."]}}